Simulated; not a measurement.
{"material": "amorphous AlPrO₃ on GaN", "family": "amorphous insulators on GaN and silicon carbide", "design": {"channel": "GaN", "host": "Al", "guest": "Pr", "share": 0.5, "nitrogen": 0}, "what": "one periodic stack of amorphous AlPrO₃ and GaN(0001), with two interfaces", "formula": "Al22Ga120Pr22H18N120O75", "method": "Quenched from the melt with the learned potential PET-MAD, and partly relaxed in r²SCAN (our DFT code) with the channel's inner planes held. The barriers use this stack's line-up, HSE06 edges for the channel, and dielectric-dependent PBE0 edges for the vibrating glass. The channel is two mirrored halves, whose backs are capped with hydrogen and face each other across a gap.", "check_against_measurements": {"summary": "Barriers for holes were compared with 18 photoemission values from three groups, mostly of simple oxides on GaN. A change of insulator within one group's values was 0.63 eV off, against 1.03 eV for predicting no change, but among the metal oxides alone it was hardly better than predicting no change. Barriers for electrons failed the same check (1.6 eV off, no better than no change), and oxynitrides, the interface's own dipole and the other properties are unchecked.", "properties": {"barrier for holes": {"bar": "missed, with an error in a change of 0.63 eV, where 0.5 was allowed and predicting no change gives 1.03", "least_change_taken_as_resolved": "0.65 eV"}}, "failed": {"barrier for electrons": "an error in a change of 1.63 eV, against a bar of 0.50 and 1.60 for predicting no change"}}, "known_limit": "Against 12 measured cases on GaN and SiC, ten of this method's conduction edges were within about 0.8 eV, as often high as low. MgO's was about 3 eV too low, and that of an oxide of Al and Ti 1.5 eV too high. So a change in the barrier for electrons between insulators was no better than predicting none. Where our DFT code holds a lanthanide's 4f shell in the core, it uses pslibrary's PAW files with an added f projector. That projector was set by agreement with VASP, so a repeat in VASP isn't wholly independent.", "caveats": ["The learned potential treated Pr as La. DFT has Pr with its 4f shell in the core, so the edges leave out any 4f levels.", "By our own rule, a cell is partly crystallised if its cations' strongest Bragg peak is over half a perfect crystal's. Glassy ones have 0.15 to 0.4 of it, and some lie between.", "The hybrid's gaps of these glasses can miss those of real films by about 2 eV either way. Silica's is 9.9 eV against a measured 8.9 (Afanas'ev and Stesmans, 2000), and MgO's barriers on GaN are 2.3 eV for holes and 0.1 for electrons, against a measured 1.2 and 2.8 (Supardan and colleagues, 2019)."], "against_photoemission": "This very pair wasn't compared. In the check's Al₂O₃ on GaN, the insulator's conduction edge over the channel's valence edge is 0.13 eV above the median of 3 series of measurements (whose values span 0.8 eV), and the barrier for holes is within 0.1 eV of the median of 2 series of measurements (whose values span 0.8 eV). In the check's Al₀.₆₄Ti₀.₃₆O₁.₆₈ on GaN, the insulator's conduction edge over the channel's valence edge is 1.55 eV above one group's measured value, and the barrier for holes is 0.66 eV above one group's measured value. This design may miss by another amount.", "quench_ps": 13.8, "partly_crystallised": false, "strongest_bragg_peak_of_the_cations": 0.185, "barriers_ev": {"electrons": 2.337, "holes": 0.481}, "r2scan_gap_at_one_k_point_ev": 2.05, "largest_force_left_ev_angstrom": 0.136, "structure_from_learned_potential": {"lattice_angstrom": [[9.567, 5.524, 0.0], [-9.567, 5.524, 0.0], [0.0, 0.0, 46.124]], "sites_fractional": [["Ga", 0.9979, 0.4975, 0.6059], ["Ga", 0.1679, 0.8304, 0.6065], ["Ga", 0.0015, 0.9964, 0.6082], ["Ga", 0.1694, 0.3339, 0.6065], ["Ga", 0.3385, 0.6682, 0.6094], ["Ga", 0.335, 0.1643, 0.6052], ["Ga", 0.4987, 0.497, 0.6029], ["Ga", 0.668, 0.8319, 0.6074], ["Ga", 0.5033, 0.9998, 0.6127], ["Ga", 0.6624, 0.3258, 0.6052], ["Ga", 0.831, 0.6606, 0.607], ["Ga", 0.8396, 0.1665, 0.6115], ["N", 0.1681, 0.6643, 0.5943], ["N", 0.3377, 0.9985, 0.5946], ["N", 0.1663, 0.1637, 0.5937], ["N", 0.3324, 0.5001, 0.5932], ["N", 0.5029, 0.8362, 0.5951], ["N", 0.4979, 0.3289, 0.5921], ["N", 0.6679, 0.6646, 0.5931], ["N", 0.8368, 0.9994, 0.5953], ["N", 0.6711, 0.1612, 0.5956], ["N", 0.8299, 0.4963, 0.5928], ["N", 0.9973, 0.8289, 0.5947], ["N", 0.0016, 0.3316, 0.5945], ["Ga", 0.1674, 0.6663, 0.5519], ["Ga", 0.3352, 0.9996, 0.552], ["Ga", 0.1663, 0.1661, 0.5514], ["Ga", 0.3323, 0.5007, 0.5511], ["Ga", 0.5001, 0.8344, 0.5527], ["Ga", 0.4999, 0.3324, 0.5503], ["Ga", 0.6677, 0.6675, 0.551], ["Ga", 0.8339, 0.0006, 0.5525], ["Ga", 0.6672, 0.1641, 0.5528], ["Ga", 0.8329, 0.4998, 0.551], ["Ga", 0.9995, 0.833, 0.5518], ["Ga", 0.9992, 0.3322, 0.5519], ["N", 0.0, 0.5, 0.5381], ["N", 0.1667, 0.8333, 0.5381], ["N", 0.0, 0.0, 0.5381], ["N", 0.1667, 0.3333, 0.5381], ["N", 0.3333, 0.6667, 0.5381], ["N", 0.3333, 0.1667, 0.5381], ["N", 0.5, 0.5, 0.5381], ["N", 0.6667, 0.8333, 0.5381], ["N", 0.5, 0.0, 0.5381], ["N", 0.6667, 0.3333, 0.5381], ["N", 0.8333, 0.6667, 0.5381], ["N", 0.8333, 0.1667, 0.5381], ["Ga", 0.0, 0.5, 0.4957], ["Ga", 0.1667, 0.8333, 0.4957], ["Ga", 0.0, 0.0, 0.4957], ["Ga", 0.1667, 0.3333, 0.4957], ["Ga", 0.3333, 0.6667, 0.4957], ["Ga", 0.3333, 0.1667, 0.4957], ["Ga", 0.5, 0.5, 0.4957], ["Ga", 0.6667, 0.8333, 0.4957], ["Ga", 0.5, 0.0, 0.4957], ["Ga", 0.6667, 0.3333, 0.4957], ["Ga", 0.8333, 0.6667, 0.4957], ["Ga", 0.8333, 0.1667, 0.4957], ["N", 0.1667, 0.6667, 0.4818], ["N", 0.3333, 1.0, 0.4818], ["N", 0.1667, 0.1667, 0.4818], ["N", 0.3333, 0.5, 0.4818], ["N", 0.5, 0.8333, 0.4818], ["N", 0.5, 0.3333, 0.4818], ["N", 0.6667, 0.6667, 0.4818], ["N", 0.8333, 1.0, 0.4818], ["N", 0.6667, 0.1667, 0.4818], ["N", 0.8333, 0.5, 0.4818], ["N", 0.0, 0.8333, 0.4818], ["N", 1.0, 0.3333, 0.4818], ["Ga", 0.1667, 0.6667, 0.4394], ["Ga", 0.3333, 1.0, 0.4394], ["Ga", 0.1667, 0.1667, 0.4394], ["Ga", 0.3333, 0.5, 0.4394], ["Ga", 0.5, 0.8333, 0.4394], ["Ga", 0.5, 0.3333, 0.4394], ["Ga", 0.6667, 0.6667, 0.4394], ["Ga", 0.8333, 1.0, 0.4394], ["Ga", 0.6667, 0.1667, 0.4394], ["Ga", 0.8333, 0.5, 0.4394], ["Ga", 0.0, 0.8333, 0.4394], ["Ga", 1.0, 0.3333, 0.4394], ["N", 0.0, 0.5, 0.4255], ["N", 0.1667, 0.8333, 0.4255], ["N", 0.0, 0.0, 0.4255], ["N", 0.1667, 0.3333, 0.4255], ["N", 0.3333, 0.6667, 0.4255], ["N", 0.3333, 0.1667, 0.4255], ["N", 0.5, 0.5, 0.4255], ["N", 0.6667, 0.8333, 0.4255], ["N", 0.5, 0.0, 0.4255], ["N", 0.6667, 0.3333, 0.4255], ["N", 0.8333, 0.6667, 0.4255], ["N", 0.8333, 0.1667, 0.4255], ["Ga", 0.0, 0.5, 0.3831], ["Ga", 0.1667, 0.8333, 0.3831], ["Ga", 0.0, 0.0, 0.3831], ["Ga", 0.1667, 0.3333, 0.3831], ["Ga", 0.3333, 0.6667, 0.3831], ["Ga", 0.3333, 0.1667, 0.3831], ["Ga", 0.5, 0.5, 0.3831], ["Ga", 0.6667, 0.8333, 0.3831], ["Ga", 0.5, 0.0, 0.3831], ["Ga", 0.6667, 0.3333, 0.3831], ["Ga", 0.8333, 0.6667, 0.3831], ["Ga", 0.8333, 0.1667, 0.3831], ["N", 0.1667, 0.6667, 0.3692], ["N", 0.3333, 1.0, 0.3692], ["N", 0.1667, 0.1667, 0.3692], ["N", 0.3333, 0.5, 0.3692], ["N", 0.5, 0.8333, 0.3692], ["N", 0.5, 0.3333, 0.3692], ["N", 0.6667, 0.6667, 0.3692], ["N", 0.8333, 1.0, 0.3692], ["N", 0.6667, 0.1667, 0.3692], ["N", 0.8333, 0.5, 0.3692], ["N", 0.0, 0.8333, 0.3692], ["N", 1.0, 0.3333, 0.3692], ["H", 0.3333, 1.0, 0.3471], ["H", 0.1667, 0.1667, 0.3471], ["H", 0.3333, 0.5, 0.3471], ["H", 0.5, 0.8333, 0.3471], ["H", 0.6667, 0.6667, 0.3471], ["H", 0.6667, 0.1667, 0.3471], ["H", 0.8333, 0.5, 0.3471], ["H", 0.0, 0.8333, 0.3471], ["H", 1.0, 0.3333, 0.3471], ["Ga", 0.999, 0.5018, 0.0014], ["Ga", 0.1644, 0.8344, 0.0], ["Ga", 0.9965, 0.0031, 0.9962], ["Ga", 0.1729, 0.33, 0.0], ["Ga", 0.3335, 0.675, 0.9996], ["Ga", 0.3321, 0.1616, 0.0002], ["Ga", 0.4993, 0.5015, 0.0068], ["Ga", 0.6609, 0.832, 0.9981], ["Ga", 0.5029, 0.0027, 0.0017], ["Ga", 0.669, 0.3382, 0.0019], ["Ga", 0.8321, 0.6686, 0.0021], ["Ga", 0.8364, 0.1687, 0.003], ["N", 0.166, 0.6687, 0.0144], ["N", 0.3331, 0.9977, 0.0141], ["N", 0.1648, 0.1621, 0.0137], ["N", 0.3331, 0.5045, 0.0134], ["N", 0.5004, 0.835, 0.0145], ["N", 0.4976, 0.3331, 0.014], ["N", 0.6651, 0.6686, 0.0143], ["N", 0.8293, 0.9962, 0.0132], ["N", 0.6693, 0.171, 0.0154], ["N", 0.8338, 0.5026, 0.0155], ["N", 0.9991, 0.8396, 0.0133], ["N", 0.0077, 0.337, 0.0135], ["Ga", 0.1669, 0.6675, 0.0565], ["Ga", 0.333, 0.9991, 0.0565], ["Ga", 0.1655, 0.1649, 0.056], ["Ga", 0.3316, 0.5008, 0.0569], ["Ga", 0.5005, 0.8335, 0.0564], ["Ga", 0.4995, 0.3318, 0.0572], ["Ga", 0.668, 0.6688, 0.0572], ["Ga", 0.8332, 0.9985, 0.0559], ["Ga", 0.6668, 0.1667, 0.0572], ["Ga", 0.8338, 0.5004, 0.0572], ["Ga", 0.0009, 0.8356, 0.0559], ["Ga", 0.0014, 0.3343, 0.0565], ["N", 0.0, 0.5, 0.0702], ["N", 0.1667, 0.8333, 0.0702], ["N", 0.0, 0.0, 0.0702], ["N", 0.1667, 0.3333, 0.0702], ["N", 0.3333, 0.6667, 0.0702], ["N", 0.3333, 0.1667, 0.0702], ["N", 0.5, 0.5, 0.0702], ["N", 0.6667, 0.8333, 0.0702], ["N", 0.5, 0.0, 0.0702], ["N", 0.6667, 0.3333, 0.0702], ["N", 0.8333, 0.6667, 0.0702], ["N", 0.8333, 0.1667, 0.0702], ["Ga", 0.0, 0.5, 0.1126], ["Ga", 0.1667, 0.8333, 0.1126], ["Ga", 0.0, 0.0, 0.1126], ["Ga", 0.1667, 0.3333, 0.1126], ["Ga", 0.3333, 0.6667, 0.1126], ["Ga", 0.3333, 0.1667, 0.1126], ["Ga", 0.5, 0.5, 0.1126], ["Ga", 0.6667, 0.8333, 0.1126], ["Ga", 0.5, 0.0, 0.1126], ["Ga", 0.6667, 0.3333, 0.1126], ["Ga", 0.8333, 0.6667, 0.1126], ["Ga", 0.8333, 0.1667, 0.1126], ["N", 0.1667, 0.6667, 0.1265], ["N", 0.3333, 1.0, 0.1265], ["N", 0.1667, 0.1667, 0.1265], ["N", 0.3333, 0.5, 0.1265], ["N", 0.5, 0.8333, 0.1265], ["N", 0.5, 0.3333, 0.1265], ["N", 0.6667, 0.6667, 0.1265], ["N", 0.8333, 1.0, 0.1265], ["N", 0.6667, 0.1667, 0.1265], ["N", 0.8333, 0.5, 0.1265], ["N", 0.0, 0.8333, 0.1265], ["N", 1.0, 0.3333, 0.1265], ["Ga", 0.1667, 0.6667, 0.1689], ["Ga", 0.3333, 1.0, 0.1689], ["Ga", 0.1667, 0.1667, 0.1689], ["Ga", 0.3333, 0.5, 0.1689], ["Ga", 0.5, 0.8333, 0.1689], ["Ga", 0.5, 0.3333, 0.1689], ["Ga", 0.6667, 0.6667, 0.1689], ["Ga", 0.8333, 1.0, 0.1689], ["Ga", 0.6667, 0.1667, 0.1689], ["Ga", 0.8333, 0.5, 0.1689], ["Ga", 0.0, 0.8333, 0.1689], ["Ga", 1.0, 0.3333, 0.1689], ["N", 0.0, 0.5, 0.1828], ["N", 0.1667, 0.8333, 0.1828], ["N", 0.0, 0.0, 0.1828], ["N", 0.1667, 0.3333, 0.1828], ["N", 0.3333, 0.6667, 0.1828], ["N", 0.3333, 0.1667, 0.1828], ["N", 0.5, 0.5, 0.1828], ["N", 0.6667, 0.8333, 0.1828], ["N", 0.5, 0.0, 0.1828], ["N", 0.6667, 0.3333, 0.1828], ["N", 0.8333, 0.6667, 0.1828], ["N", 0.8333, 0.1667, 0.1828], ["Ga", 0.0, 0.5, 0.2252], ["Ga", 0.1667, 0.8333, 0.2252], ["Ga", 0.0, 0.0, 0.2252], ["Ga", 0.1667, 0.3333, 0.2252], ["Ga", 0.3333, 0.6667, 0.2252], ["Ga", 0.3333, 0.1667, 0.2252], ["Ga", 0.5, 0.5, 0.2252], ["Ga", 0.6667, 0.8333, 0.2252], ["Ga", 0.5, 0.0, 0.2252], ["Ga", 0.6667, 0.3333, 0.2252], ["Ga", 0.8333, 0.6667, 0.2252], ["Ga", 0.8333, 0.1667, 0.2252], ["N", 0.1667, 0.6667, 0.2391], ["N", 0.3333, 1.0, 0.2391], ["N", 0.1667, 0.1667, 0.2391], ["N", 0.3333, 0.5, 0.2391], ["N", 0.5, 0.8333, 0.2391], ["N", 0.5, 0.3333, 0.2391], ["N", 0.6667, 0.6667, 0.2391], ["N", 0.8333, 1.0, 0.2391], ["N", 0.6667, 0.1667, 0.2391], ["N", 0.8333, 0.5, 0.2391], ["N", 0.0, 0.8333, 0.2391], ["N", 1.0, 0.3333, 0.2391], ["H", 0.3333, 1.0, 0.2612], ["H", 0.1667, 0.1667, 0.2612], ["H", 0.3333, 0.5, 0.2612], ["H", 0.5, 0.8333, 0.2612], ["H", 0.6667, 0.6667, 0.2612], ["H", 0.6667, 0.1667, 0.2612], ["H", 0.8333, 0.5, 0.2612], ["H", 0.0, 0.8333, 0.2612], ["H", 1.0, 0.3333, 0.2612], ["O", 0.3323, 0.1728, 0.6476], ["Pr", 0.5558, 0.863, 0.6857], ["O", 0.3268, 0.4748, 0.8733], ["O", 0.9715, 0.0226, 0.9565], ["O", 0.0992, 0.9655, 0.7481], ["O", 0.7986, 0.7976, 0.7525], ["O", 0.3059, 0.5937, 0.7966], ["O", 0.0597, 0.5915, 0.7857], ["O", 0.0617, 0.1743, 0.7002], ["O", 0.7856, 0.4011, 0.6932], ["O", 0.972, 0.8888, 0.8143], ["O", 0.4417, 0.6477, 0.9107], ["O", 0.7337, 0.5669, 0.7934], ["Al", 0.3053, 0.2657, 0.9404], ["Pr", 0.5491, 0.6742, 0.7878], ["Pr", 0.8116, 0.8097, 0.9235], ["O", 0.9644, 0.1878, 0.8233], ["O", 0.9669, 0.4985, 0.6449], ["Al", 0.2532, 0.9758, 0.7346], ["O", 0.5828, 0.9095, 0.8045], ["O", 0.2075, 0.3251, 0.9606], ["Pr", 0.9465, 0.7343, 0.7775], ["O", 0.9297, 0.6473, 0.9139], ["O", 0.4896, 0.8981, 0.9107], ["Al", 0.3513, 0.3413, 0.6595], ["Pr", 0.8137, 0.9432, 0.8385], ["Al", 0.0334, 0.1701, 0.663], ["Pr", 0.4654, 0.9598, 0.8412], ["O", 0.8852, 0.1684, 0.6503], ["O", 0.8347, 0.6655, 0.9626], ["O", 0.0249, 0.3413, 0.7682], ["Al", 0.9879, 0.6695, 0.9493], ["Al", 0.3319, 0.6371, 0.8802], ["O", 0.0417, 0.017, 0.6503], ["Al", 0.8002, 0.4949, 0.7248], ["O", 0.2197, 0.9859, 0.6968], ["O", 0.8189, 0.3925, 0.7515], ["Pr", 0.9316, 0.8646, 0.7073], ["O", 0.1527, 0.1982, 0.7849], ["Al", 0.5172, 0.5058, 0.7171], ["O", 0.6943, 0.0561, 0.8631], ["Pr", 0.2078, 0.0256, 0.8056], ["O", 0.6735, 0.3275, 0.9625], ["Al", 0.1991, 0.6481, 0.8165], ["O", 0.7909, 0.3295, 0.8078], ["O", 0.5102, 0.0146, 0.6526], ["Pr", 0.0521, 0.6849, 0.8697], ["Al", 0.9836, 0.1831, 0.7856], ["O", 0.5288, 0.0229, 0.9622], ["Pr", 0.8897, 0.2495, 0.7176], ["O", 0.6167, 0.6485, 0.6947], ["Al", 0.1158, 0.034, 0.8827], ["Pr", 0.1639, 0.6517, 0.6753], ["O", 0.7899, 0.9618, 0.708], ["Pr", 0.5878, 0.338, 0.7803], ["O", 0.007, 0.2645, 0.9125], ["O", 0.3445, 0.6748, 0.6484], ["O", 0.8185, 0.4722, 0.8683], ["O", 0.194, 0.8091, 0.822], ["Al", 0.4865, 0.7778, 0.938], ["O", 0.1529, 0.9015, 0.8905], ["O", 0.5635, 0.8266, 0.7471], ["O", 0.1644, 0.8469, 0.6459], ["Pr", 0.5321, 0.1913, 0.6871], ["Al", 0.6554, 0.038, 0.9001], ["O", 0.4552, 0.416, 0.8091], ["Al", 0.807, 0.4674, 0.6581], ["O", 0.7935, 0.622, 0.6489], ["O", 0.6868, 0.2004, 0.9141], ["O", 0.0861, 0.4671, 0.7107], ["O", 0.404, 0.3529, 0.695], ["O", 0.3908, 0.1511, 0.7416], ["Al", 0.643, 0.6381, 0.6581], ["O", 0.2888, 0.8646, 0.7548], ["O", 0.2236, 0.1403, 0.8522], ["Pr", 0.6656, 0.5323, 0.8429], ["O", 0.3439, 0.7217, 0.8481], ["Al", 0.1951, 0.0036, 0.6604], ["O", 0.3353, 0.6942, 0.96], ["O", 0.8366, 0.1869, 0.963], ["O", 0.4935, 0.4885, 0.6435], ["O", 0.653, 0.3291, 0.6447], ["Pr", 0.872, 0.304, 0.8534], ["Al", 0.3722, 0.2043, 0.8761], ["Pr", 0.2315, 0.2446, 0.7363], ["O", 0.2484, 0.1663, 0.907], ["O", 0.3426, 0.7484, 0.7063], ["Al", 0.6793, 0.1791, 0.9518], ["O", 0.9985, 0.5237, 0.9615], ["Al", 0.7463, 0.9172, 0.7446], ["O", 0.5002, 0.3758, 0.8761], ["Pr", 0.3275, 0.9718, 0.9262], ["O", 0.1881, 0.3171, 0.6474], ["O", 0.6271, 0.0971, 0.7152], ["Pr", 0.1459, 0.4712, 0.9334], ["Pr", 0.6999, 0.435, 0.9153], ["O", 0.4373, 0.0933, 0.8798], ["O", 0.1901, 0.6342, 0.8983], ["O", 0.9338, 0.667, 0.7222], ["Pr", 0.5301, 0.0041, 0.765], ["O", 0.1402, 0.8221, 0.9599], ["O", 0.8385, 0.0753, 0.7636], ["Pr", 0.2404, 0.3808, 0.8267], ["O", 0.9376, 0.955, 0.8811], ["O", 0.0883, 0.4986, 0.839], ["Al", 0.9261, 0.4155, 0.7822], ["O", 0.6623, 0.619, 0.8945], ["Pr", 0.2393, 0.6095, 0.7466], ["Al", 0.9156, 0.1271, 0.9366], ["O", 0.768, 0.997, 0.9183], ["O", 0.6276, 0.7923, 0.959], ["O", 0.6459, 0.7178, 0.833], ["O", 0.3338, 0.1492, 0.9607], ["O", 0.6287, 0.4549, 0.7326], ["O", 0.4596, 0.4155, 0.9304], ["Al", 0.4738, 0.5086, 0.8979], ["O", 0.3959, 0.4965, 0.7428], ["O", 0.673, 0.8002, 0.6462], ["O", 0.4541, 0.1063, 0.8039]]}, "structure_after_r2scan": {"lattice_angstrom": [[9.567, 5.524, 0.0], [-9.567, 5.524, 0.0], [0.0, 0.0, 46.124]], "sites_fractional": [["Ga", 0.9966, 0.4977, 0.6066], ["Ga", 0.1674, 0.8298, 0.6074], ["Ga", 0.0009, 0.9966, 0.6089], ["Ga", 0.1691, 0.334, 0.6071], ["Ga", 0.3385, 0.6674, 0.6097], ["Ga", 0.3347, 0.1644, 0.6059], ["Ga", 0.4988, 0.4973, 0.6033], ["Ga", 0.667, 0.8324, 0.6078], ["Ga", 0.5031, 0.9998, 0.6132], ["Ga", 0.6619, 0.3258, 0.6056], ["Ga", 0.8296, 0.6605, 0.6077], ["Ga", 0.8396, 0.1669, 0.6119], ["N", 0.1677, 0.6642, 0.5945], ["N", 0.3369, 0.9986, 0.5949], ["N", 0.1659, 0.1635, 0.594], ["N", 0.3322, 0.4991, 0.5932], ["N", 0.5023, 0.8363, 0.595], ["N", 0.4972, 0.3288, 0.5923], ["N", 0.6674, 0.665, 0.5932], ["N", 0.8367, 0.9995, 0.5955], ["N", 0.671, 0.1615, 0.5956], ["N", 0.8291, 0.4967, 0.5929], ["N", 0.997, 0.8291, 0.5951], ["N", 0.002, 0.3324, 0.5947], ["Ga", 0.1673, 0.6663, 0.5523], ["Ga", 0.3352, 0.9996, 0.5524], ["Ga", 0.1662, 0.1662, 0.5518], ["Ga", 0.3321, 0.5005, 0.5514], ["Ga", 0.5001, 0.8346, 0.553], ["Ga", 0.4997, 0.3324, 0.5506], ["Ga", 0.6677, 0.6676, 0.5513], ["Ga", 0.8339, 0.0006, 0.5528], ["Ga", 0.6672, 0.1641, 0.5531], ["Ga", 0.8328, 0.5, 0.5513], ["Ga", 0.9994, 0.833, 0.5523], ["Ga", 0.9995, 0.3325, 0.5523], ["N", 0.0, 0.5, 0.5381], ["N", 0.1667, 0.8333, 0.5381], ["N", 0.0, 0.0, 0.5381], ["N", 0.1667, 0.3333, 0.5381], ["N", 0.3333, 0.6667, 0.5381], ["N", 0.3333, 0.1667, 0.5381], ["N", 0.5, 0.5, 0.5381], ["N", 0.6667, 0.8333, 0.5381], ["N", 0.5, 0.0, 0.5381], ["N", 0.6667, 0.3333, 0.5381], ["N", 0.8333, 0.6667, 0.5381], ["N", 0.8333, 0.1667, 0.5381], ["Ga", 0.0, 0.5, 0.4957], ["Ga", 0.1667, 0.8333, 0.4957], ["Ga", 0.0, 0.0, 0.4957], ["Ga", 0.1667, 0.3333, 0.4957], ["Ga", 0.3333, 0.6667, 0.4957], ["Ga", 0.3333, 0.1667, 0.4957], ["Ga", 0.5, 0.5, 0.4957], ["Ga", 0.6667, 0.8333, 0.4957], ["Ga", 0.5, 0.0, 0.4957], ["Ga", 0.6667, 0.3333, 0.4957], ["Ga", 0.8333, 0.6667, 0.4957], ["Ga", 0.8333, 0.1667, 0.4957], ["N", 0.1667, 0.6667, 0.4818], ["N", 0.3333, 1.0, 0.4818], ["N", 0.1667, 0.1667, 0.4818], ["N", 0.3333, 0.5, 0.4818], ["N", 0.5, 0.8333, 0.4818], ["N", 0.5, 0.3333, 0.4818], ["N", 0.6667, 0.6667, 0.4818], ["N", 0.8333, 1.0, 0.4818], ["N", 0.6667, 0.1667, 0.4818], ["N", 0.8333, 0.5, 0.4818], ["N", 0.0, 0.8333, 0.4818], ["N", 1.0, 0.3333, 0.4818], ["Ga", 0.1667, 0.6667, 0.4394], ["Ga", 0.3333, 1.0, 0.4394], ["Ga", 0.1667, 0.1667, 0.4394], ["Ga", 0.3333, 0.5, 0.4394], ["Ga", 0.5, 0.8333, 0.4394], ["Ga", 0.5, 0.3333, 0.4394], ["Ga", 0.6667, 0.6667, 0.4394], ["Ga", 0.8333, 1.0, 0.4394], ["Ga", 0.6667, 0.1667, 0.4394], ["Ga", 0.8333, 0.5, 0.4394], ["Ga", 0.0, 0.8333, 0.4394], ["Ga", 1.0, 0.3333, 0.4394], ["N", 0.0, 0.5, 0.4255], ["N", 0.1667, 0.8333, 0.4255], ["N", 0.0, 0.0, 0.4255], ["N", 0.1667, 0.3333, 0.4255], ["N", 0.3333, 0.6667, 0.4255], ["N", 0.3333, 0.1667, 0.4255], ["N", 0.5, 0.5, 0.4255], ["N", 0.6667, 0.8333, 0.4255], ["N", 0.5, 0.0, 0.4255], ["N", 0.6667, 0.3333, 0.4255], ["N", 0.8333, 0.6667, 0.4255], ["N", 0.8333, 0.1667, 0.4255], ["Ga", 0.0, 0.5, 0.3831], ["Ga", 0.1667, 0.8333, 0.3831], ["Ga", 0.0, 0.0, 0.3831], ["Ga", 0.1667, 0.3333, 0.3831], ["Ga", 0.3333, 0.6667, 0.3831], ["Ga", 0.3333, 0.1667, 0.3831], ["Ga", 0.5, 0.5, 0.3831], ["Ga", 0.6667, 0.8333, 0.3831], ["Ga", 0.5, 0.0, 0.3831], ["Ga", 0.6667, 0.3333, 0.3831], ["Ga", 0.8333, 0.6667, 0.3831], ["Ga", 0.8333, 0.1667, 0.3831], ["N", 0.1667, 0.6667, 0.3692], ["N", 0.3333, 1.0, 0.3692], ["N", 0.1667, 0.1667, 0.3692], ["N", 0.3333, 0.5, 0.3692], ["N", 0.5, 0.8333, 0.3692], ["N", 0.5, 0.3333, 0.3692], ["N", 0.6667, 0.6667, 0.3692], ["N", 0.8333, 1.0, 0.3692], ["N", 0.6667, 0.1667, 0.3692], ["N", 0.8333, 0.5, 0.3692], ["N", 0.0, 0.8333, 0.3692], ["N", 1.0, 0.3333, 0.3692], ["H", 0.3333, 1.0, 0.3471], ["H", 0.1667, 0.1667, 0.3471], ["H", 0.3333, 0.5, 0.3471], ["H", 0.5, 0.8333, 0.3471], ["H", 0.6667, 0.6667, 0.3471], ["H", 0.6667, 0.1667, 0.3471], ["H", 0.8333, 0.5, 0.3471], ["H", 0.0, 0.8333, 0.3471], ["H", 1.0, 0.3333, 0.3471], ["Ga", 0.9992, 0.5025, 0.0011], ["Ga", 0.1652, 0.8351, 0.9994], ["Ga", 0.9963, 0.0033, 0.996], ["Ga", 0.173, 0.3299, 0.9999], ["Ga", 0.3342, 0.676, 0.9998], ["Ga", 0.3318, 0.1613, 0.9998], ["Ga", 0.4994, 0.5022, 0.0054], ["Ga", 0.6608, 0.8318, 0.9974], ["Ga", 0.5034, 0.004, 0.0012], ["Ga", 0.6695, 0.3396, 0.0011], ["Ga", 0.8331, 0.67, 0.0017], ["Ga", 0.8357, 0.1685, 0.0025], ["N", 0.1662, 0.6695, 0.0145], ["N", 0.3333, 0.998, 0.0141], ["N", 0.165, 0.1621, 0.0137], ["N", 0.3335, 0.5048, 0.0136], ["N", 0.5018, 0.8366, 0.0144], ["N", 0.4978, 0.3338, 0.0138], ["N", 0.6654, 0.6689, 0.0142], ["N", 0.8292, 0.9965, 0.0131], ["N", 0.6699, 0.1724, 0.0153], ["N", 0.8343, 0.5036, 0.0153], ["N", 0.0005, 0.8405, 0.0134], ["N", 0.0074, 0.3371, 0.0134], ["Ga", 0.1668, 0.6677, 0.0562], ["Ga", 0.3329, 0.9989, 0.0561], ["Ga", 0.1654, 0.1648, 0.0557], ["Ga", 0.3319, 0.5009, 0.0565], ["Ga", 0.5009, 0.834, 0.0561], ["Ga", 0.4995, 0.332, 0.0567], ["Ga", 0.6678, 0.6687, 0.0567], ["Ga", 0.833, 0.9985, 0.0555], ["Ga", 0.6669, 0.167, 0.0568], ["Ga", 0.8337, 0.5005, 0.0568], ["Ga", 0.0011, 0.8359, 0.0555], ["Ga", 0.0015, 0.3344, 0.0561], ["N", 0.0, 0.5, 0.0702], ["N", 0.1667, 0.8333, 0.0702], ["N", 0.0, 0.0, 0.0702], ["N", 0.1667, 0.3333, 0.0702], ["N", 0.3333, 0.6667, 0.0702], ["N", 0.3333, 0.1667, 0.0702], ["N", 0.5, 0.5, 0.0702], ["N", 0.6667, 0.8333, 0.0702], ["N", 0.5, 0.0, 0.0702], ["N", 0.6667, 0.3333, 0.0702], ["N", 0.8333, 0.6667, 0.0702], ["N", 0.8333, 0.1667, 0.0702], ["Ga", 0.0, 0.5, 0.1126], ["Ga", 0.1667, 0.8333, 0.1126], ["Ga", 0.0, 0.0, 0.1126], ["Ga", 0.1667, 0.3333, 0.1126], ["Ga", 0.3333, 0.6667, 0.1126], ["Ga", 0.3333, 0.1667, 0.1126], ["Ga", 0.5, 0.5, 0.1126], ["Ga", 0.6667, 0.8333, 0.1126], ["Ga", 0.5, 0.0, 0.1126], ["Ga", 0.6667, 0.3333, 0.1126], ["Ga", 0.8333, 0.6667, 0.1126], ["Ga", 0.8333, 0.1667, 0.1126], ["N", 0.1667, 0.6667, 0.1265], ["N", 0.3333, 1.0, 0.1265], ["N", 0.1667, 0.1667, 0.1265], ["N", 0.3333, 0.5, 0.1265], ["N", 0.5, 0.8333, 0.1265], ["N", 0.5, 0.3333, 0.1265], ["N", 0.6667, 0.6667, 0.1265], ["N", 0.8333, 1.0, 0.1265], ["N", 0.6667, 0.1667, 0.1265], ["N", 0.8333, 0.5, 0.1265], ["N", 0.0, 0.8333, 0.1265], ["N", 1.0, 0.3333, 0.1265], ["Ga", 0.1667, 0.6667, 0.1689], ["Ga", 0.3333, 1.0, 0.1689], ["Ga", 0.1667, 0.1667, 0.1689], ["Ga", 0.3333, 0.5, 0.1689], ["Ga", 0.5, 0.8333, 0.1689], ["Ga", 0.5, 0.3333, 0.1689], ["Ga", 0.6667, 0.6667, 0.1689], ["Ga", 0.8333, 1.0, 0.1689], ["Ga", 0.6667, 0.1667, 0.1689], ["Ga", 0.8333, 0.5, 0.1689], ["Ga", 0.0, 0.8333, 0.1689], ["Ga", 1.0, 0.3333, 0.1689], ["N", 0.0, 0.5, 0.1828], ["N", 0.1667, 0.8333, 0.1828], ["N", 0.0, 0.0, 0.1828], ["N", 0.1667, 0.3333, 0.1828], ["N", 0.3333, 0.6667, 0.1828], ["N", 0.3333, 0.1667, 0.1828], ["N", 0.5, 0.5, 0.1828], ["N", 0.6667, 0.8333, 0.1828], ["N", 0.5, 0.0, 0.1828], ["N", 0.6667, 0.3333, 0.1828], ["N", 0.8333, 0.6667, 0.1828], ["N", 0.8333, 0.1667, 0.1828], ["Ga", 0.0, 0.5, 0.2252], ["Ga", 0.1667, 0.8333, 0.2252], ["Ga", 0.0, 0.0, 0.2252], ["Ga", 0.1667, 0.3333, 0.2252], ["Ga", 0.3333, 0.6667, 0.2252], ["Ga", 0.3333, 0.1667, 0.2252], ["Ga", 0.5, 0.5, 0.2252], ["Ga", 0.6667, 0.8333, 0.2252], ["Ga", 0.5, 0.0, 0.2252], ["Ga", 0.6667, 0.3333, 0.2252], ["Ga", 0.8333, 0.6667, 0.2252], ["Ga", 0.8333, 0.1667, 0.2252], ["N", 0.1667, 0.6667, 0.2391], ["N", 0.3333, 1.0, 0.2391], ["N", 0.1667, 0.1667, 0.2391], ["N", 0.3333, 0.5, 0.2391], ["N", 0.5, 0.8333, 0.2391], ["N", 0.5, 0.3333, 0.2391], ["N", 0.6667, 0.6667, 0.2391], ["N", 0.8333, 1.0, 0.2391], ["N", 0.6667, 0.1667, 0.2391], ["N", 0.8333, 0.5, 0.2391], ["N", 0.0, 0.8333, 0.2391], ["N", 1.0, 0.3333, 0.2391], ["H", 0.3333, 1.0, 0.2612], ["H", 0.1667, 0.1667, 0.2612], ["H", 0.3333, 0.5, 0.2612], ["H", 0.5, 0.8333, 0.2612], ["H", 0.6667, 0.6667, 0.2612], ["H", 0.6667, 0.1667, 0.2612], ["H", 0.8333, 0.5, 0.2612], ["H", 0.0, 0.8333, 0.2612], ["H", 1.0, 0.3333, 0.2612], ["O", 0.3326, 0.1721, 0.6481], ["Pr", 0.5573, 0.8661, 0.6869], ["O", 0.3354, 0.4772, 0.8709], ["O", 0.9701, 0.022, 0.9567], ["O", 0.1067, 0.9705, 0.7498], ["O", 0.8019, 0.8026, 0.7532], ["O", 0.3058, 0.5966, 0.7966], ["O", 0.0584, 0.5901, 0.784], ["O", 0.0621, 0.1748, 0.7011], ["O", 0.7759, 0.4005, 0.6936], ["O", 0.973, 0.8962, 0.8144], ["O", 0.4272, 0.6377, 0.9112], ["O", 0.7423, 0.5672, 0.7957], ["Al", 0.3037, 0.2632, 0.94], ["Pr", 0.5482, 0.6797, 0.7884], ["Pr", 0.8149, 0.8108, 0.923], ["O", 0.9651, 0.1916, 0.8223], ["O", 0.9634, 0.5007, 0.6453], ["Al", 0.2568, 0.9761, 0.7351], ["O", 0.5876, 0.9121, 0.8038], ["O", 0.2099, 0.3256, 0.9609], ["Pr", 0.9496, 0.7372, 0.779], ["O", 0.9265, 0.649, 0.9135], ["O", 0.489, 0.8966, 0.911], ["Al", 0.3526, 0.3416, 0.6601], ["Pr", 0.818, 0.9487, 0.8387], ["Al", 0.0334, 0.1699, 0.6639], ["Pr", 0.4677, 0.96, 0.84], ["O", 0.8884, 0.171, 0.6502], ["O", 0.8392, 0.6719, 0.9625], ["O", 0.0233, 0.3404, 0.7668], ["Al", 0.9892, 0.6711, 0.9484], ["Al", 0.3259, 0.6309, 0.879], ["O", 0.0426, 0.0174, 0.6507], ["Al", 0.7965, 0.497, 0.7253], ["O", 0.2179, 0.9912, 0.6977], ["O", 0.8141, 0.3887, 0.7507], ["Pr", 0.9409, 0.8739, 0.7098], ["O", 0.1546, 0.2025, 0.7845], ["Al", 0.5142, 0.5074, 0.7177], ["O", 0.6936, 0.0586, 0.8626], ["Pr", 0.2112, 0.0317, 0.805], ["O", 0.6775, 0.3325, 0.9619], ["Al", 0.1946, 0.6484, 0.8155], ["O", 0.7875, 0.3246, 0.806], ["O", 0.5108, 0.0144, 0.6529], ["Pr", 0.0519, 0.6816, 0.8689], ["Al", 0.983, 0.1831, 0.7847], ["O", 0.5285, 0.0277, 0.9621], ["Pr", 0.888, 0.2485, 0.7184], ["O", 0.609, 0.6501, 0.695], ["Al", 0.1167, 0.0299, 0.8821], ["Pr", 0.1666, 0.6471, 0.675], ["O", 0.7897, 0.9625, 0.7078], ["Pr", 0.5911, 0.3411, 0.7811], ["O", 0.0123, 0.2661, 0.9133], ["O", 0.3462, 0.6686, 0.6484], ["O", 0.8174, 0.4781, 0.867], ["O", 0.1808, 0.805, 0.8209], ["Al", 0.4842, 0.7735, 0.9375], ["O", 0.1521, 0.8976, 0.8908], ["O", 0.5616, 0.8242, 0.7463], ["O", 0.1652, 0.8455, 0.6468], ["Pr", 0.5321, 0.1921, 0.6873], ["Al", 0.6539, 0.0381, 0.8996], ["O", 0.458, 0.4192, 0.8093], ["Al", 0.8037, 0.4686, 0.6587], ["O", 0.7893, 0.6226, 0.6491], ["O", 0.6857, 0.2014, 0.9136], ["O", 0.0858, 0.4713, 0.7099], ["O", 0.4073, 0.3521, 0.6954], ["O", 0.3967, 0.1518, 0.7414], ["Al", 0.6397, 0.6409, 0.6588], ["O", 0.2901, 0.8653, 0.756], ["O", 0.2254, 0.1391, 0.8518], ["Pr", 0.6569, 0.5366, 0.8433], ["O", 0.333, 0.7238, 0.8485], ["Al", 0.1948, 0.0027, 0.661], ["O", 0.3362, 0.6943, 0.9606], ["O", 0.8346, 0.1856, 0.9628], ["O", 0.493, 0.4886, 0.6437], ["O", 0.6518, 0.3295, 0.6448], ["Pr", 0.8648, 0.3053, 0.8509], ["Al", 0.3743, 0.2028, 0.8756], ["Pr", 0.2358, 0.2443, 0.7363], ["O", 0.2503, 0.1626, 0.9067], ["O", 0.3396, 0.7598, 0.7065], ["Al", 0.6796, 0.1823, 0.9511], ["O", 0.001, 0.5259, 0.9613], ["Al", 0.7445, 0.9171, 0.7443], ["O", 0.504, 0.3736, 0.8776], ["Pr", 0.3298, 0.9757, 0.9254], ["O", 0.1889, 0.3165, 0.648], ["O", 0.6273, 0.095, 0.7151], ["Pr", 0.1498, 0.4747, 0.9344], ["Pr", 0.6996, 0.4375, 0.914], ["O", 0.4378, 0.0903, 0.8792], ["O", 0.1809, 0.6203, 0.8975], ["O", 0.932, 0.6681, 0.7229], ["Pr", 0.5301, 0.0056, 0.7643], ["O", 0.1433, 0.8224, 0.9594], ["O", 0.8371, 0.0781, 0.7625], ["Pr", 0.2361, 0.3823, 0.8249], ["O", 0.9383, 0.9526, 0.8813], ["O", 0.0846, 0.4977, 0.8379], ["Al", 0.9242, 0.4147, 0.7808], ["O", 0.6579, 0.6212, 0.8954], ["Pr", 0.2401, 0.6125, 0.7461], ["Al", 0.9152, 0.127, 0.9362], ["O", 0.7675, 0.9978, 0.9179], ["O", 0.6271, 0.7898, 0.9585], ["O", 0.6442, 0.7263, 0.834], ["O", 0.3314, 0.1466, 0.9606], ["O", 0.627, 0.4617, 0.7345], ["O", 0.4582, 0.4141, 0.9309], ["Al", 0.4713, 0.5073, 0.8983], ["O", 0.3883, 0.4954, 0.7425], ["O", 0.6694, 0.8022, 0.6465], ["O", 0.4571, 0.1076, 0.8038]]}, "definitions": "The barrier for holes is the channel's valence edge less the insulator's, and that for electrons is the insulator's conduction edge less the channel's. By our own rule, the glass's valence edge passes over one filled level for every 20 anions, which in oxides usually puts it 0.2 to 0.7 eV under the highest, and with nitrogen can put it further. Its conduction edge passes over up to as many empty levels that are spread over fewer than ten atoms.", "run_times": ["r²SCAN and HSE06 on the channel's crystal in our DFT code (4 atoms): 11 s on 16 vCPUs (Intel Xeon).", "melt, quench and vibrations of the glass with PET-MAD, 6 runs (105 atoms): 2,364 to 2,852 s each on 4 vCPUs (AMD EPYC).", "r²SCAN relaxation of the glass in our DFT code, 6 runs (105 atoms): 169 to 544 s each on 16 vCPUs (AMD EPYC, Intel Xeon).", "levels of the glass in our DFT code, once with HSE06 and twice with dielectric-dependent PBE0, 6 runs (105 atoms): 219 to 388 s each on 16 vCPUs (AMD EPYC, Intel Xeon).", "melt and quench of the insulator on the channel with PET-MAD, 10 runs (287 atoms): 697 to 2,554 s each on 16 vCPUs (AMD EPYC, Intel Xeon).", "r²SCAN relaxation of the stack in our DFT code, 10 runs (377 atoms): 409 to 869 s each on 16 vCPUs (AMD EPYC)."]}